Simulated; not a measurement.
{"formula": "CaSi2B2O8", "space_group": "P-1", "property": "quasiparticle band gap", "method": {"name": "G₀W₀ from r²SCAN, without phonons or spin–orbit coupling", "program": "dft", "known_error": "In our tests on 11 crystals to which it gave over 7 eV, G₀W₀ from r²SCAN missed the measured band gap by 0.45 eV on average and by up to 0.9, and was too wide in all five oxides and too narrow in three of four fluorides."}, "notes": ["Excitons absorb light below this gap: by some tens of meV in a covalent semiconductor, by up to several tenths of an eV in an oxide, and by 1 to 4 eV where molecular ions or separate groups, such as NO₂⁻ or VO₄³⁻, hold them.", "The DFT code gives the quasiparticle levels, and our own scripts extrapolate them in plane waves and k-points and interpolate them onto a denser mesh of k-points.", "Coordinates of k are in the reciprocal axes of the conventional cell."], "caution": "Some of these results are doubtful; see the notes after them.", "values": {"band_gap_eV": 9.76, "gap_type": "indirect", "valence_top_at": "zone-boundary point k = (0.5, −0.5, 0)", "conduction_bottom_at": "zone-boundary point k = (0.5, 0, −0.5)", "least_direct_gap_eV": 10.16, "least_direct_gap_at": "zone-boundary point k = (0.5, 0, −0.5)", "numerical_error_eV": 0.11, "quasiparticle_weight_at_valence_top": 0.82, "quasiparticle_weight_at_conduction_bottom": 0.86, "gap_between_the_same_states_in_r²SCAN_eV": 6.74, "gap_between_the_same_states_with_bare_exchange_eV": 18.1}, "structure": {"cell": {"a": 5.65, "b": 5.676, "c": 7.011, "alpha": 104.13, "beta": 90.91, "gamma": 95.82}, "sites": [["Ca", "2i", 0.0822, 0.3171, 0.2211], ["Si", "2i", 0.3152, 0.8254, 0.5109], ["Si", "2i", 0.4344, 0.9054, 0.1564], ["B", "2i", 0.0576, 0.2036, 0.7691], ["B", "2i", 0.3829, 0.5268, 0.7759], ["O", "2i", 0.0406, 0.7621, 0.4113], ["O", "2i", 0.1295, 0.8798, 0.109], ["O", "2i", 0.1906, 0.4353, 0.8792], ["O", "2i", 0.2422, 0.0202, 0.7376], ["O", "2i", 0.3014, 0.5797, 0.6021], ["O", "2i", 0.3873, 0.074, 0.3947], ["O", "2i", 0.4276, 0.6434, 0.2571], ["O", "2i", 0.4897, 0.2103, 0.0829]], "relaxed_in": "r²SCAN", "starting_structure": "a calculated one from the Materials Cloud three-dimensional crystals database, as copied in the data set Massive Atomic Diversity"}, "ground_state": {"method": "r²SCAN", "program": "dft", "energy_above_hull_meV_per_atom": 159, "band_gap_eV": 6.74, "magnetic_order": "none"}, "notes_on_the_results": {"notes": ["Those differ slightly, which adds to the error of any difference between the runs, and can by itself fail a check.", "On 32 k-points, with the screening and the empty bands cut off at 100 eV, G₀W₀'s gap is an unconverged 9.35 eV. Extrapolating the mesh, from 16 and 32 points, changes that by 0.00 eV. Extrapolating the basis, by runs with harder PAW files and cutoffs of up to 260 eV on a coarser mesh, and by a remainder that is fitted to higher cutoffs in small cells, changes it by +0.42 eV. The numerical error is about ±0.11 eV, mostly from the basis.", "Leaving out phonons usually makes so wide a gap wider than the real one, but G₀W₀ itself can fall short here, and the two errors then partly cancel: against measured gaps with the phonons' narrowing removed, G₀W₀ from r²SCAN was 0.3 eV too narrow in MgO and 0.9 in LiF.", "The remaining notes are on the crystal's structure and ground state.", "The crystal lies 159 meV per atom above another structure of this formula, a measured one (COD 9011472) in space group Pnma."]}, "run_times": {"this_property": ["G₀W₀@r²SCAN quasiparticle energies with their ground state, 2 runs (26 atoms, 564 bands, 100 eV screening cutoff): 12 s (16 k-points) and 50 s (32 k-points) on 16 vCPUs (Intel Xeon).", "G₀W₀@r²SCAN quasiparticle energies with their ground state (26 atoms, 2 k-points, 564 bands, 100 eV screening cutoff): 10 s on 4 vCPUs (Intel Xeon).", "G₀W₀@r²SCAN quasiparticle energies with their ground state, 2 runs (26 atoms, 2 k-points): 97 s (601 bands, 105 eV screening cutoff) and 3.2 min (1,115 bands, 165 eV screening cutoff) on 4 vCPUs (Intel Xeon).", "G₀W₀@r²SCAN quasiparticle energies with their ground state (26 atoms, 2 k-points, 2,135 bands, 260 eV screening cutoff): 2.3 min on 16 vCPUs (Intel Xeon).", "r²SCAN single point with band energies (26 atoms, 48 k-points, bands at 16 k-points): 7 s on 16 vCPUs (Intel Xeon).", "Together these used 75 vCPU-minutes."]}}